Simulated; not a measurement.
{"series": "A molecule breaks one of a surface atom's bonds (the etchant: HF; the surface: bare α-quartz SiO₂(0001), closed by siloxane bridges; the site: 1; the bond: to *O (a back bond); the atom's end groups: F; the atom's bonds to the solid: 3; the earlier steps: 1 × HF)", "what_changes": "the proton's relay", "about": "These values are gathered from the members' own records, and the series may have further members that aren't given here. A pair of members is compared in the methods that have both. The methods disagree on it if two put it in opposite orders, each by more than any stated margin, and it's otherwise too close to tell if one is within that margin. Signs are counted likewise. A percentage is null where the mean size is within the margin. Agreement between methods doesn't show that they're right.", "quantities": [{"quantity": "the barrier from the lowest earlier minimum on the surface to the saddle, in eV", "methods_and_checks": ["Plane-wave PAW DFT on slabs in VASP 6.6.1, with no zero-point terms. A learned potential proposed the structures, r²SCAN+rVV10 converged them, and any other method is a single point on those. Where 17 saddles from the same search were set against experiments, mostly for small molecules on silicon and metals, r²SCAN+rVV10's energy from the gas was off by 0.38 eV on average (70% of their mean size), and too low in 16. Against seven measured activation energies of eliminations from silanes, halodisilanes and germanes in the gas, r²SCAN+rVV10 with zero-point terms was off by 0.18 eV on average (8%), and missed our mark on the changes between like reactions (0.28 eV off, or about 100% of their mean size). On those molecules ωB97M-V (7%) and CCSD(T) (5%) met our marks. The highest step of one atom's removal didn't predict the measured activation energies of eight whole etches of Si and SiO₂, and missed our mark. Three of those, all by halogens or their atoms, had a stage for which no path to a stable product was found, and the other five were off by 0.8 eV on average (about 80%). These checks, and any counts of repeated searches, are from calculations in our DFT code, another code. The quickest 26 of 28 steps that were searched afresh in both codes had the same sort of outcome, though in one a search found only a part of the path. Their r²SCAN+rVV10 barriers and other energies differed by a mean 0.018 eV (under 2%), and by at most 0.05 eV but for two reaction energies (0.13 and 0.28 eV), whose searches probably found different products. The other 2 weren't compared. RPBE has no dispersion term, so can put a state that dispersion binds, as it does a large adsorbed molecule, far too high. The methods' agreement is therefore also counted without it. A value “on a cluster” is a hybrid's on the slab, corrected to the named method on a cluster that is cut from it, and so isn't independent of that hybrid's."], "members": [{"member": "HF", "note": "Its own record lists a doubt.", "r²SCAN+rVV10": 0.75, "CCSD(T) on a cluster": 1.04, "HSE06-D3(BJ)": 0.88, "rev-vdW-DF2": 0.73, "RPBE": 0.96, "ωB97M-V on a cluster": 0.9}, {"member": "H₂O", "note": "Its own record lists a doubt.", "r²SCAN+rVV10": 0.59, "CCSD(T) on a cluster": 0.7, "HSE06-D3(BJ)": 0.69, "rev-vdW-DF2": 0.6, "RPBE": 0.83, "ωB97M-V on a cluster": 0.63}, {"member": "NH₃", "note": "Its own record lists a doubt.", "r²SCAN+rVV10": 0.21, "CCSD(T) on a cluster": 0.37, "HSE06-D3(BJ)": 0.35, "rev-vdW-DF2": 0.22, "RPBE": 0.5, "ωB97M-V on a cluster": 0.31}, {"member": "none", "note": "Its own record lists a doubt.", "r²SCAN+rVV10": 1.16, "CCSD(T) on a cluster": 1.35, "HSE06-D3(BJ)": 1.23, "rev-vdW-DF2": 1.11, "RPBE": 1.23, "ωB97M-V on a cluster": 1.24}], "agreement": {"margin": 0.03, "all methods but CCSD(T) on a cluster and RPBE and ωB97M-V on a cluster": {"on_each_member's_sign": {"agree": 4, "disagree": 0}, "on_each_pair's_order": {"agree": 6, "disagree": 0}}, "all methods": {"on_each_member's_sign": {"agree": 4, "disagree": 0}, "on_each_pair's_order": {"agree": 6, "disagree": 0}}, "HSE06-D3(BJ) against r²SCAN+rVV10": {"on_each_member's_sign": {"agree": 4, "disagree": 0}, "on_each_pair's_order": {"agree": 6, "disagree": 0}, "mean_difference": 0.11, "mean_absolute_difference_as_percent_of_the_mean_size": 16.2, "mean_absolute_difference_in_changes_between_members_as_percent_of_their_mean_size": 8.0}, "rev-vdW-DF2 against r²SCAN+rVV10": {"on_each_member's_sign": {"agree": 4, "disagree": 0}, "on_each_pair's_order": {"agree": 6, "disagree": 0}, "mean_difference": -0.0125, "mean_absolute_difference_as_percent_of_the_mean_size": 3.3, "mean_absolute_difference_in_changes_between_members_as_percent_of_their_mean_size": 7.0}, "CCSD(T) on a cluster against r²SCAN+rVV10": {"on_each_member's_sign": {"agree": 4, "disagree": 0}, "on_each_pair's_order": {"agree": 6, "disagree": 0}, "mean_difference": 0.188, "mean_absolute_difference_as_percent_of_the_mean_size": 27.7, "mean_absolute_difference_in_changes_between_members_as_percent_of_their_mean_size": 18.9}, "RPBE against r²SCAN+rVV10": {"on_each_member's_sign": {"agree": 4, "disagree": 0}, "on_each_pair's_order": {"agree": 6, "disagree": 0}, "mean_difference": 0.203, "mean_absolute_difference_as_percent_of_the_mean_size": 29.9, "mean_absolute_difference_in_changes_between_members_as_percent_of_their_mean_size": 22.9}, "ωB97M-V on a cluster against r²SCAN+rVV10": {"on_each_member's_sign": {"agree": 4, "disagree": 0}, "on_each_pair's_order": {"agree": 6, "disagree": 0}, "mean_difference": 0.0925, "mean_absolute_difference_as_percent_of_the_mean_size": 13.7, "mean_absolute_difference_in_changes_between_members_as_percent_of_their_mean_size": 11.6}}}, {"quantity": "the largest rise on the whole way from the reactants to the products, any desorption included, in eV", "methods_and_checks": ["Plane-wave PAW DFT on slabs in VASP 6.6.1, with no zero-point terms. A learned potential proposed the structures, r²SCAN+rVV10 converged them, and any other method is a single point on those. Where 17 saddles from the same search were set against experiments, mostly for small molecules on silicon and metals, r²SCAN+rVV10's energy from the gas was off by 0.38 eV on average (70% of their mean size), and too low in 16. Against seven measured activation energies of eliminations from silanes, halodisilanes and germanes in the gas, r²SCAN+rVV10 with zero-point terms was off by 0.18 eV on average (8%), and missed our mark on the changes between like reactions (0.28 eV off, or about 100% of their mean size). On those molecules ωB97M-V (7%) and CCSD(T) (5%) met our marks. The highest step of one atom's removal didn't predict the measured activation energies of eight whole etches of Si and SiO₂, and missed our mark. Three of those, all by halogens or their atoms, had a stage for which no path to a stable product was found, and the other five were off by 0.8 eV on average (about 80%). These checks, and any counts of repeated searches, are from calculations in our DFT code, another code. The quickest 26 of 28 steps that were searched afresh in both codes had the same sort of outcome, though in one a search found only a part of the path. Their r²SCAN+rVV10 barriers and other energies differed by a mean 0.018 eV (under 2%), and by at most 0.05 eV but for two reaction energies (0.13 and 0.28 eV), whose searches probably found different products. The other 2 weren't compared. RPBE has no dispersion term, so can put a state that dispersion binds, as it does a large adsorbed molecule, far too high. The methods' agreement is therefore also counted without it. A value “on a cluster” is a hybrid's on the slab, corrected to the named method on a cluster that is cut from it, and so isn't independent of that hybrid's."], "members": [{"member": "HF", "note": "Its own record lists a doubt. It includes the relay's own desorption. In r²SCAN+rVV10 its surface after the step lies 0.53 eV above the lowest product found, so a better way to the gas may need up to that much less.", "r²SCAN+rVV10": 0.9, "CCSD(T) on a cluster": 1.04, "HSE06-D3(BJ)": 0.92, "rev-vdW-DF2": 0.86, "RPBE": 0.96, "ωB97M-V on a cluster": 0.9}, {"member": "H₂O", "note": "Its own record lists a doubt. It includes the relay's own desorption. In r²SCAN+rVV10 its surface after the step lies 0.53 eV above the lowest product found, so a better way to the gas may need up to that much less.", "r²SCAN+rVV10": 1.04, "CCSD(T) on a cluster": 0.99, "HSE06-D3(BJ)": 1.07, "rev-vdW-DF2": 0.99, "RPBE": 0.83, "ωB97M-V on a cluster": 0.98}, {"member": "NH₃", "note": "Its own record lists a doubt. It includes the relay's own desorption.", "r²SCAN+rVV10": 0.73, "CCSD(T) on a cluster": 0.68, "HSE06-D3(BJ)": 0.79, "rev-vdW-DF2": 0.72, "RPBE": 0.5, "ωB97M-V on a cluster": 0.68}, {"member": "none", "note": "Its own record lists a doubt.", "r²SCAN+rVV10": 1.16, "CCSD(T) on a cluster": 1.35, "HSE06-D3(BJ)": 1.23, "rev-vdW-DF2": 1.11, "RPBE": 1.23, "ωB97M-V on a cluster": 1.24}], "agreement": {"margin": 0.03, "all methods but CCSD(T) on a cluster and RPBE and ωB97M-V on a cluster": {"on_each_member's_sign": {"agree": 4, "disagree": 0}, "on_each_pair's_order": {"agree": 6, "disagree": 0}}, "all methods": {"on_each_member's_sign": {"agree": 4, "disagree": 0}, "on_each_pair's_order": {"agree": 5, "disagree": 1}}, "HSE06-D3(BJ) against r²SCAN+rVV10": {"on_each_member's_sign": {"agree": 4, "disagree": 0}, "on_each_pair's_order": {"agree": 6, "disagree": 0}, "mean_difference": 0.045, "mean_absolute_difference_as_percent_of_the_mean_size": 4.7, "mean_absolute_difference_in_changes_between_members_as_percent_of_their_mean_size": 12.6}, "rev-vdW-DF2 against r²SCAN+rVV10": {"on_each_member's_sign": {"agree": 4, "disagree": 0}, "on_each_pair's_order": {"agree": 6, "disagree": 0}, "mean_difference": -0.0375, "mean_absolute_difference_as_percent_of_the_mean_size": 3.9, "mean_absolute_difference_in_changes_between_members_as_percent_of_their_mean_size": 9.1}, "CCSD(T) on a cluster against r²SCAN+rVV10": {"on_each_member's_sign": {"agree": 4, "disagree": 0}, "on_each_pair's_order": {"agree": 5, "disagree": 1}, "mean_difference": 0.0575, "mean_absolute_difference_as_percent_of_the_mean_size": 11.2, "mean_absolute_difference_in_changes_between_members_as_percent_of_their_mean_size": 63.6}, "RPBE against r²SCAN+rVV10": {"on_each_member's_sign": {"agree": 4, "disagree": 0}, "on_each_pair's_order": {"agree": 5, "disagree": 1}, "mean_difference": -0.0775, "mean_absolute_difference_as_percent_of_the_mean_size": 14.9, "mean_absolute_difference_in_changes_between_members_as_percent_of_their_mean_size": 81.8}, "ωB97M-V on a cluster against r²SCAN+rVV10": {"on_each_member's_sign": {"agree": 4, "disagree": 0}, "on_each_pair's_order": {"agree": 6, "disagree": 0}, "mean_difference": -0.0075, "mean_absolute_difference_as_percent_of_the_mean_size": 5.0, "mean_absolute_difference_in_changes_between_members_as_percent_of_their_mean_size": 32.9}}}, {"quantity": "the saddle's energy from the gas, in eV", "methods_and_checks": ["Plane-wave PAW DFT on slabs in VASP 6.6.1, with no zero-point terms. A learned potential proposed the structures, r²SCAN+rVV10 converged them, and any other method is a single point on those. Where 17 saddles from the same search were set against experiments, mostly for small molecules on silicon and metals, r²SCAN+rVV10's energy from the gas was off by 0.38 eV on average (70% of their mean size), and too low in 16. Against seven measured activation energies of eliminations from silanes, halodisilanes and germanes in the gas, r²SCAN+rVV10 with zero-point terms was off by 0.18 eV on average (8%), and missed our mark on the changes between like reactions (0.28 eV off, or about 100% of their mean size). On those molecules ωB97M-V (7%) and CCSD(T) (5%) met our marks. The highest step of one atom's removal didn't predict the measured activation energies of eight whole etches of Si and SiO₂, and missed our mark. Three of those, all by halogens or their atoms, had a stage for which no path to a stable product was found, and the other five were off by 0.8 eV on average (about 80%). These checks, and any counts of repeated searches, are from calculations in our DFT code, another code. The quickest 26 of 28 steps that were searched afresh in both codes had the same sort of outcome, though in one a search found only a part of the path. Their r²SCAN+rVV10 barriers and other energies differed by a mean 0.018 eV (under 2%), and by at most 0.05 eV but for two reaction energies (0.13 and 0.28 eV), whose searches probably found different products. The other 2 weren't compared. RPBE has no dispersion term, so can put a state that dispersion binds, as it does a large adsorbed molecule, far too high. The methods' agreement is therefore also counted without it. A value “on a cluster” is a hybrid's on the slab, corrected to the named method on a cluster that is cut from it, and so isn't independent of that hybrid's."], "members": [{"member": "HF", "note": "Its own record lists a doubt.", "r²SCAN+rVV10": -0.03, "CCSD(T) on a cluster": 0.44, "HSE06-D3(BJ)": 0.23, "rev-vdW-DF2": 0.05, "RPBE": 0.76, "ωB97M-V on a cluster": 0.25}, {"member": "H₂O", "note": "Its own record lists a doubt.", "r²SCAN+rVV10": -0.33, "CCSD(T) on a cluster": -0.01, "HSE06-D3(BJ)": -0.11, "rev-vdW-DF2": -0.22, "RPBE": 0.54, "ωB97M-V on a cluster": -0.13}, {"member": "NH₃", "note": "Its own record lists a doubt.", "r²SCAN+rVV10": -0.85, "CCSD(T) on a cluster": -0.47, "HSE06-D3(BJ)": -0.61, "rev-vdW-DF2": -0.76, "RPBE": 0.05, "ωB97M-V on a cluster": -0.59}, {"member": "none", "note": "Its own record lists a doubt.", "r²SCAN+rVV10": 0.82, "CCSD(T) on a cluster": 1.08, "HSE06-D3(BJ)": 0.95, "rev-vdW-DF2": 0.81, "RPBE": 1.17, "ωB97M-V on a cluster": 0.95}], "agreement": {"margin": 0.03, "all methods but CCSD(T) on a cluster and RPBE and ωB97M-V on a cluster": {"on_each_member's_sign": {"agree": 3, "disagree": 0, "too_close_to_tell": 1}, "on_each_pair's_order": {"agree": 6, "disagree": 0}}, "all methods": {"on_each_member's_sign": {"agree": 1, "disagree": 2, "too_close_to_tell": 1}, "on_each_pair's_order": {"agree": 6, "disagree": 0}}, "HSE06-D3(BJ) against r²SCAN+rVV10": {"on_each_member's_sign": {"agree": 3, "disagree": 0, "too_close_to_tell": 1}, "on_each_pair's_order": {"agree": 6, "disagree": 0}, "mean_difference": 0.213, "mean_absolute_difference_as_percent_of_the_mean_size": 41.9, "mean_absolute_difference_in_changes_between_members_as_percent_of_their_mean_size": 7.7}, "rev-vdW-DF2 against r²SCAN+rVV10": {"on_each_member's_sign": {"agree": 3, "disagree": 0, "too_close_to_tell": 1}, "on_each_pair's_order": {"agree": 6, "disagree": 0}, "mean_difference": 0.0675, "mean_absolute_difference_as_percent_of_the_mean_size": 14.3, "mean_absolute_difference_in_changes_between_members_as_percent_of_their_mean_size": 7.0}, "CCSD(T) on a cluster against r²SCAN+rVV10": {"on_each_member's_sign": {"agree": 2, "disagree": 0, "too_close_to_tell": 2}, "on_each_pair's_order": {"agree": 6, "disagree": 0}, "mean_difference": 0.358, "mean_absolute_difference_as_percent_of_the_mean_size": 70.4, "mean_absolute_difference_in_changes_between_members_as_percent_of_their_mean_size": 13.0}, "RPBE against r²SCAN+rVV10": {"on_each_member's_sign": {"agree": 1, "disagree": 2, "too_close_to_tell": 1}, "on_each_pair's_order": {"agree": 6, "disagree": 0}, "mean_difference": 0.728, "mean_absolute_difference_as_percent_of_the_mean_size": 143.3, "mean_absolute_difference_in_changes_between_members_as_percent_of_their_mean_size": 32.6}, "ωB97M-V on a cluster against r²SCAN+rVV10": {"on_each_member's_sign": {"agree": 3, "disagree": 0, "too_close_to_tell": 1}, "on_each_pair's_order": {"agree": 6, "disagree": 0}, "mean_difference": 0.218, "mean_absolute_difference_as_percent_of_the_mean_size": 42.9, "mean_absolute_difference_in_changes_between_members_as_percent_of_their_mean_size": 9.6}}}, {"quantity": "the adsorption energy, in eV", "methods_and_checks": ["Plane-wave PAW DFT on slabs in VASP 6.6.1, with no zero-point terms. A learned potential proposed the structures, r²SCAN+rVV10 converged them, and any other method is a single point on those. Where 17 saddles from the same search were set against experiments, mostly for small molecules on silicon and metals, r²SCAN+rVV10's energy from the gas was off by 0.38 eV on average (70% of their mean size), and too low in 16. Against seven measured activation energies of eliminations from silanes, halodisilanes and germanes in the gas, r²SCAN+rVV10 with zero-point terms was off by 0.18 eV on average (8%), and missed our mark on the changes between like reactions (0.28 eV off, or about 100% of their mean size). On those molecules ωB97M-V (7%) and CCSD(T) (5%) met our marks. The highest step of one atom's removal didn't predict the measured activation energies of eight whole etches of Si and SiO₂, and missed our mark. Three of those, all by halogens or their atoms, had a stage for which no path to a stable product was found, and the other five were off by 0.8 eV on average (about 80%). These checks, and any counts of repeated searches, are from calculations in our DFT code, another code. The quickest 26 of 28 steps that were searched afresh in both codes had the same sort of outcome, though in one a search found only a part of the path. Their r²SCAN+rVV10 barriers and other energies differed by a mean 0.018 eV (under 2%), and by at most 0.05 eV but for two reaction energies (0.13 and 0.28 eV), whose searches probably found different products. The other 2 weren't compared. RPBE has no dispersion term, so can put a state that dispersion binds, as it does a large adsorbed molecule, far too high. The methods' agreement is therefore also counted without it. A value “on a cluster” is a hybrid's on the slab, corrected to the named method on a cluster that is cut from it, and so isn't independent of that hybrid's."], "members": [{"member": "HF", "note": "Its own record lists a doubt.", "r²SCAN+rVV10": -0.78, "CCSD(T) on a cluster": -0.6, "HSE06-D3(BJ)": -0.65, "rev-vdW-DF2": -0.68, "RPBE": -0.2, "ωB97M-V on a cluster": -0.65}, {"member": "H₂O", "note": "Its own record lists a doubt.", "r²SCAN+rVV10": -0.92, "CCSD(T) on a cluster": -0.71, "HSE06-D3(BJ)": -0.8, "rev-vdW-DF2": -0.81, "RPBE": -0.29, "ωB97M-V on a cluster": -0.77}, {"member": "NH₃", "note": "Its own record lists a doubt.", "r²SCAN+rVV10": -1.06, "CCSD(T) on a cluster": -0.84, "HSE06-D3(BJ)": -0.96, "rev-vdW-DF2": -0.98, "RPBE": -0.45, "ωB97M-V on a cluster": -0.9}, {"member": "none", "note": "Its own record lists a doubt.", "r²SCAN+rVV10": -0.34, "CCSD(T) on a cluster": -0.27, "HSE06-D3(BJ)": -0.28, "rev-vdW-DF2": -0.29, "RPBE": -0.05, "ωB97M-V on a cluster": -0.29}], "agreement": {"margin": 0.03, "all methods but CCSD(T) on a cluster and RPBE and ωB97M-V on a cluster": {"on_each_member's_sign": {"agree": 4, "disagree": 0}, "on_each_pair's_order": {"agree": 6, "disagree": 0}}, "all methods": {"on_each_member's_sign": {"agree": 4, "disagree": 0}, "on_each_pair's_order": {"agree": 6, "disagree": 0}}, "HSE06-D3(BJ) against r²SCAN+rVV10": {"on_each_member's_sign": {"agree": 4, "disagree": 0}, "on_each_pair's_order": {"agree": 6, "disagree": 0}, "mean_difference": 0.103, "mean_absolute_difference_as_percent_of_the_mean_size": 13.2, "mean_absolute_difference_in_changes_between_members_as_percent_of_their_mean_size": 10.0}, "rev-vdW-DF2 against r²SCAN+rVV10": {"on_each_member's_sign": {"agree": 4, "disagree": 0}, "on_each_pair's_order": {"agree": 6, "disagree": 0}, "mean_difference": 0.085, "mean_absolute_difference_as_percent_of_the_mean_size": 11.0, "mean_absolute_difference_in_changes_between_members_as_percent_of_their_mean_size": 8.7}, "CCSD(T) on a cluster against r²SCAN+rVV10": {"on_each_member's_sign": {"agree": 4, "disagree": 0}, "on_each_pair's_order": {"agree": 6, "disagree": 0}, "mean_difference": 0.17, "mean_absolute_difference_as_percent_of_the_mean_size": 21.9, "mean_absolute_difference_in_changes_between_members_as_percent_of_their_mean_size": 20.9}, "RPBE against r²SCAN+rVV10": {"on_each_member's_sign": {"agree": 4, "disagree": 0}, "on_each_pair's_order": {"agree": 6, "disagree": 0}, "mean_difference": 0.528, "mean_absolute_difference_as_percent_of_the_mean_size": 68.1, "mean_absolute_difference_in_changes_between_members_as_percent_of_their_mean_size": 45.7}, "ωB97M-V on a cluster against r²SCAN+rVV10": {"on_each_member's_sign": {"agree": 4, "disagree": 0}, "on_each_pair's_order": {"agree": 6, "disagree": 0}, "mean_difference": 0.123, "mean_absolute_difference_as_percent_of_the_mean_size": 15.8, "mean_absolute_difference_in_changes_between_members_as_percent_of_their_mean_size": 15.2}}}, {"quantity": "the reaction energy, in eV", "methods_and_checks": ["Plane-wave PAW DFT on slabs in VASP 6.6.1, with no zero-point terms. A learned potential proposed the structures, r²SCAN+rVV10 converged them, and any other method is a single point on those. Where 17 saddles from the same search were set against experiments, mostly for small molecules on silicon and metals, r²SCAN+rVV10's energy from the gas was off by 0.38 eV on average (70% of their mean size), and too low in 16. Against seven measured activation energies of eliminations from silanes, halodisilanes and germanes in the gas, r²SCAN+rVV10 with zero-point terms was off by 0.18 eV on average (8%), and missed our mark on the changes between like reactions (0.28 eV off, or about 100% of their mean size). On those molecules ωB97M-V (7%) and CCSD(T) (5%) met our marks. The highest step of one atom's removal didn't predict the measured activation energies of eight whole etches of Si and SiO₂, and missed our mark. Three of those, all by halogens or their atoms, had a stage for which no path to a stable product was found, and the other five were off by 0.8 eV on average (about 80%). These checks, and any counts of repeated searches, are from calculations in our DFT code, another code. The quickest 26 of 28 steps that were searched afresh in both codes had the same sort of outcome, though in one a search found only a part of the path. Their r²SCAN+rVV10 barriers and other energies differed by a mean 0.018 eV (under 2%), and by at most 0.05 eV but for two reaction energies (0.13 and 0.28 eV), whose searches probably found different products. The other 2 weren't compared. RPBE has no dispersion term, so can put a state that dispersion binds, as it does a large adsorbed molecule, far too high. The methods' agreement is therefore also counted without it. A value “on a cluster” is a hybrid's on the slab, corrected to the named method on a cluster that is cut from it, and so isn't independent of that hybrid's. A relay comes back unchanged, so it can't change this energy. Any differences here only show which forms of the surface and the product each case's search found."], "members": [{"member": "HF", "note": "Its own record lists a doubt. It's to the lowest product found, which is at another bond or site than the path. The path's own is +0.12 eV in r²SCAN+rVV10.", "r²SCAN+rVV10": -0.41, "HSE06-D3(BJ)": -0.3, "rev-vdW-DF2": -0.34, "RPBE": -0.07}, {"member": "H₂O", "note": "Its own record lists a doubt. It's to the lowest product found, which is at another bond or site than the path. The path's own is +0.12 eV in r²SCAN+rVV10.", "r²SCAN+rVV10": -0.41, "HSE06-D3(BJ)": -0.3, "rev-vdW-DF2": -0.34, "RPBE": -0.07}, {"member": "NH₃", "note": "Its own record lists a doubt. It's to the lowest product found, which is at another bond or site than the path. The path's own is -0.32 eV in r²SCAN+rVV10.", "r²SCAN+rVV10": -0.41, "HSE06-D3(BJ)": -0.3, "rev-vdW-DF2": -0.34, "RPBE": -0.07}, {"member": "none", "note": "Its own record lists a doubt. It's to the lowest product found, which is at another bond or site than the path. The path's own is +0.12 eV in r²SCAN+rVV10.", "r²SCAN+rVV10": -0.41, "HSE06-D3(BJ)": -0.3, "rev-vdW-DF2": -0.34, "RPBE": -0.07}], "agreement": {"margin": 0.03, "all methods but RPBE": {"on_each_member's_sign": {"agree": 4, "disagree": 0}, "on_each_pair's_order": {"agree": 0, "disagree": 0, "too_close_to_tell": 6}}, "all methods": {"on_each_member's_sign": {"agree": 4, "disagree": 0}, "on_each_pair's_order": {"agree": 0, "disagree": 0, "too_close_to_tell": 6}}, "HSE06-D3(BJ) against r²SCAN+rVV10": {"on_each_member's_sign": {"agree": 4, "disagree": 0}, "on_each_pair's_order": {"agree": 0, "disagree": 0, "too_close_to_tell": 6}, "mean_difference": 0.11, "mean_absolute_difference_as_percent_of_the_mean_size": 26.8, "mean_absolute_difference_in_changes_between_members_as_percent_of_their_mean_size": null}, "rev-vdW-DF2 against r²SCAN+rVV10": {"on_each_member's_sign": {"agree": 4, "disagree": 0}, "on_each_pair's_order": {"agree": 0, "disagree": 0, "too_close_to_tell": 6}, "mean_difference": 0.07, "mean_absolute_difference_as_percent_of_the_mean_size": 17.1, "mean_absolute_difference_in_changes_between_members_as_percent_of_their_mean_size": null}, "RPBE against r²SCAN+rVV10": {"on_each_member's_sign": {"agree": 4, "disagree": 0}, "on_each_pair's_order": {"agree": 0, "disagree": 0, "too_close_to_tell": 6}, "mean_difference": 0.34, "mean_absolute_difference_as_percent_of_the_mean_size": 82.9, "mean_absolute_difference_in_changes_between_members_as_percent_of_their_mean_size": null}}}]}